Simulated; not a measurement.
{"material": "monolayer MoSi₂N₄ on NiAl(110)", "family": "contacts to monolayer semiconductors", "design": {"channel": "MoSi2N4", "contact": "NiAl", "face": null}, "system": "monolayer MoSi₂N₄ on NiAl(110)", "channel": "MoSi₂N₄", "contact": "NiAl", "contact_structure": "B2", "contact_face": "(110)", "method": "One unstrained sheet on a slab of the contact, relaxed in r²SCAN+rVV10 by our DFT code, with 0.1 eV of Gaussian smearing, from a structure that the learned potential PET-MAD had chosen and relaxed. The free sheet's HSE06 band edges, with spin–orbit shifts from r²SCAN in VASP, are placed by the electrostatic potential at the sheet's innermost atoms. The values are the cells' weighted mean.", "check_against_measurements": {"summary": "Against published spectra of 18 monolayers on clean conductors (such as those of Bruix et al.), hole barriers were 0.20 eV off (root mean square, and 0.64 at worst), and the change from one channel to another 0.13 eV off, while three monolayer transistors' electron barriers (Xing et al. and Liu et al.) were 0.16 to 0.63 eV under the calculated ones. The change from one contact to another is much less sure: in those spectra it was 0.23 eV off, no better than predicting no change (0.20), and in devices, mostly of thicker flakes that were calculated as one sheet, it was 0.34 eV off against 0.42, a gain that rests on one laboratory's series, with only 5 of 14 large calculated changes measured at half their size or more. One more measured contact gave no result, as its relaxation didn't settle. A later comparison, with one spectrum each of MoSSe, WSSe, PtTe₂, phosphorene, arsenene and PbI₂ (such as that of Sakano et al.), was worse: their hole barriers were 0.38 eV off (0.73 for phosphorene), and a change of channel 0.41 eV, against 0.73 for predicting none. Beyond those, only the dichalcogenides of Mo and W, PtSe₂, InSe and GaSe were compared. The other properties, the metallic compounds and most of the other contacts weren't.", "properties": {"electron barrier": {"bar": "missed, with an error of 0.23 eV in a change of contact in spectra, against 0.20 for predicting no change, though it met the bar in devices and, over all the spectra, for a change of channel", "least_change_taken_as_resolved": "0.45 eV"}, "hole barrier": {"bar": "missed, with an error of 0.23 eV in a change of contact in spectra, against 0.20 for predicting no change, though it met the bar in devices and, over all the spectra, for a change of channel", "least_change_taken_as_resolved": "0.45 eV"}}, "failed": {"a barrier's change between two contacts, against spectra": "an error in a change of 0.23 eV, against a bar of 0.40 and 0.20 for predicting no change, though it beat that against devices"}}, "limits": "This is an ideal, clean and static contact to an undoped sheet, unlike a metal that is evaporated straight onto one. The free sheet's edges are moved rigidly, which leaves out the contact's screening of the gap and the mixing of their states. Barriers read from transistors can be far lower. Only pure Fe, Co and Ni have spin, and no charge density wave is looked for, though a contact's free top layer can relax into one. The sheet can shift one thin slab's work function by up to about 0.3 eV.", "definitions": "The electron barrier is the sheet's conduction edge less the Fermi level, and the hole barrier the Fermi level less its valence edge. The spacing is between the two facing planes of atoms. The work of separation parts the two without letting either relax.", "free_sheet": {"structure": "MoSi₂N₄ type (α₁)", "lattice_A": [2.889, 2.889], "ionisation_energy_eV": 5.873, "electron_affinity_eV": 3.496}, "values": {"electron_barrier_eV": 1.016, "hole_barrier_eV": 1.361, "work_function_of_slab_underside_eV": 4.9, "vacuum_level_change_on_adding_sheet_eV": -0.389, "rigid_work_of_separation_J_per_m2": 0.327, "spacing_between_outer_planes_A": 3.606}, "cells": [{"contact_thickness": "5 planes", "contact_strains": [0.0113, -0.0091], "area_A2": 57.84, "weight": 0.5, "values": {"electron_barrier_eV": 0.999, "hole_barrier_eV": 1.378, "work_function_of_slab_underside_eV": 4.885, "vacuum_level_change_on_adding_sheet_eV": -0.389, "rigid_work_of_separation_J_per_m2": 0.326, "spacing_between_outer_planes_A": 3.604}, "largest_force_eV_per_A": 0.009, "structure_from_learned_potential": {"cell_A": [[2.889, 0.0, 0.0], [0.0, 20.018, 0.0], [0.0, 0.0, 33.535]], "symbols": ["Mo", "N", "Si", "N", "N", "Si", "N", "Mo", "N", "Si", "N", "N", "Si", "N", "Mo", "N", "Si", "N", "N", "Si", "N", "Mo", "N", "Si", "N", "N", "Si", "N", "Mo", "N", "Si", "N", "N", "Si", "N", "Mo", "N", "Si", "N", "N", "Si", "N", "Mo", "N", "Si", "N", "N", "Si", "N", "Mo", "N", "Si", "N", "N", "Si", "N", "Al", "Al", "Al", "Al", "Al", "Ni", "Ni", "Ni", "Ni", "Ni", "Al", "Al", "Al", "Al", "Al", "Ni", "Ni", "Ni", "Ni", "Ni", "Al", "Al", "Al", "Al", "Al", "Ni", "Ni", "Ni", "Ni", "Ni", "Al", "Al", "Al", "Al", "Al", "Ni", "Ni", "Ni", "Ni", "Ni", "Al", "Al", "Al", "Al", "Al", "Ni", "Ni", "Ni", "Ni", "Ni"], "positions_A": [[1.562, 18.695, 23.035], [1.562, 20.364, 24.296], [1.562, 20.363, 26.03], [3.007, 19.529, 26.534], [1.562, 20.365, 21.776], [1.564, 20.365, 20.043], [3.008, 19.533, 19.54], [3.007, 21.198, 23.036], [3.007, 22.868, 24.297], [3.007, 22.867, 26.031], [4.452, 22.032, 26.535], [3.007, 22.87, 21.779], [3.008, 22.87, 20.048], [4.453, 22.035, 19.552], [1.563, 23.703, 23.037], [1.562, 25.372, 24.294], [1.562, 25.37, 26.029], [3.007, 24.536, 26.534], [1.562, 25.371, 21.772], [1.563, 25.37, 20.038], [3.008, 24.536, 19.539], [3.007, 26.204, 23.033], [3.005, 27.874, 24.292], [3.006, 27.872, 26.026], [4.451, 27.039, 26.532], [3.005, 27.873, 21.77], [3.006, 27.873, 20.038], [4.451, 27.039, 19.538], [1.561, 28.706, 23.03], [1.56, 30.375, 24.289], [1.56, 30.374, 26.024], [3.006, 29.541, 26.53], [1.559, 30.374, 21.766], [1.56, 30.374, 20.032], [3.005, 29.54, 19.53], [3.005, 31.207, 23.027], [3.004, 32.875, 24.289], [3.005, 32.875, 26.024], [4.45, 32.042, 26.529], [3.003, 32.877, 21.766], [3.004, 32.876, 20.03], [4.448, 32.042, 19.529], [1.56, 33.708, 23.028], [1.56, 35.376, 24.291], [1.561, 35.376, 26.026], [3.006, 34.543, 26.53], [1.56, 35.378, 21.769], [1.561, 35.378, 20.035], [3.006, 34.546, 19.531], [3.005, 36.21, 23.031], [3.006, 37.878, 24.294], [3.006, 37.878, 26.028], [4.451, 37.044, 26.532], [3.006, 37.881, 21.772], [3.008, 37.881, 20.04], [4.452, 37.047, 19.538], [0.001, 16.019, 15.202], [0.004, 12.013, 15.209], [0.002, 8.008, 15.202], [0.0, 4.004, 15.204], [-0.0, 0.003, 15.203], [1.446, 14.017, 15.04], [1.446, 10.011, 15.04], [1.445, 6.006, 15.031], [1.445, 2.004, 15.024], [1.445, 18.021, 15.029], [0.0, 18.016, 13.128], [0.0, 14.012, 13.128], [0.0, 10.009, 13.128], [0.0, 6.005, 13.128], [0.0, 2.002, 13.128], [1.445, 16.014, 13.078], [1.445, 12.01, 13.078], [1.445, 8.007, 13.078], [1.445, 4.004, 13.078], [1.445, 0.0, 13.078], [0.0, 0.0, 11.099], [0.0, 16.014, 11.099], [0.0, 12.01, 11.099], [0.0, 8.007, 11.099], [0.0, 4.004, 11.099], [1.445, 18.016, 11.097], [1.445, 14.012, 11.097], [1.445, 10.009, 11.097], [1.445, 6.005, 11.097], [1.445, 2.002, 11.097], [0.0, 2.002, 9.064], [0.0, 18.016, 9.064], [0.0, 14.012, 9.064], [0.0, 10.009, 9.064], [0.0, 6.005, 9.064], [1.445, 0.0, 9.12], [1.445, 16.014, 9.12], [1.445, 12.01, 9.12], [1.445, 8.007, 9.12], [1.445, 4.004, 9.12], [0.0, 4.004, 7.0], [0.0, 0.0, 7.0], [0.0, 16.014, 7.0], [0.0, 12.01, 7.0], [0.0, 8.007, 7.0], [1.445, 2.002, 7.148], [1.445, 18.016, 7.148], [1.445, 14.012, 7.148], [1.445, 10.009, 7.148], [1.445, 6.005, 7.148]]}, "structure_after_dft": {"cell_A": [[2.889, 0.0, 0.0], [0.0, 20.018, 0.0], [0.0, 0.0, 33.535]], "symbols": ["Mo", "N", "Si", "N", "N", "Si", "N", "Mo", "N", "Si", "N", "N", "Si", "N", "Mo", "N", "Si", "N", "N", "Si", "N", "Mo", "N", "Si", "N", "N", "Si", "N", "Mo", "N", "Si", "N", "N", "Si", "N", "Mo", "N", "Si", "N", "N", "Si", "N", "Mo", "N", "Si", "N", "N", "Si", "N", "Mo", "N", "Si", "N", "N", "Si", "N", "Al", "Al", "Al", "Al", "Al", "Ni", "Ni", "Ni", "Ni", "Ni", "Al", "Al", "Al", "Al", "Al", "Ni", "Ni", "Ni", "Ni", "Ni", "Al", "Al", "Al", "Al", "Al", "Ni", "Ni", "Ni", "Ni", "Ni", "Al", "Al", "Al", "Al", "Al", "Ni", "Ni", "Ni", "Ni", "Ni", "Al", "Al", "Al", "Al", "Al", "Ni", "Ni", "Ni", "Ni", "Ni"], "positions_A": [[1.53, 18.691, 22.686], [1.53, 20.359, 23.93], [1.53, 20.359, 25.665], [2.975, 19.526, 26.162], [1.53, 20.358, 21.441], [1.53, 20.361, 19.708], [2.974, 19.527, 19.21], [2.975, 21.193, 22.686], [2.975, 22.861, 23.93], [2.975, 22.861, 25.665], [4.42, 22.027, 26.161], [2.975, 22.862, 21.442], [2.975, 22.859, 19.708], [4.419, 22.027, 19.216], [1.53, 23.695, 22.686], [1.53, 25.362, 23.931], [1.531, 25.363, 25.666], [2.975, 24.529, 26.161], [1.53, 25.362, 21.44], [1.53, 25.364, 19.704], [2.975, 24.527, 19.209], [2.975, 26.196, 22.687], [2.975, 27.864, 23.934], [2.975, 27.865, 25.668], [4.42, 27.03, 26.164], [2.975, 27.866, 21.448], [2.976, 27.866, 19.716], [4.42, 27.034, 19.219], [1.531, 28.7, 22.691], [1.531, 30.368, 23.935], [1.531, 30.368, 25.669], [2.976, 29.533, 26.165], [1.531, 30.368, 21.445], [1.531, 30.367, 19.71], [2.976, 29.532, 19.222], [2.976, 31.202, 22.69], [2.976, 32.87, 23.935], [2.976, 32.87, 25.669], [4.42, 32.036, 26.165], [2.976, 32.87, 21.446], [2.976, 32.872, 19.713], [4.421, 32.037, 19.218], [1.531, 33.704, 22.691], [1.531, 35.373, 23.934], [1.531, 35.373, 25.668], [2.975, 34.539, 26.165], [1.531, 35.373, 21.447], [1.531, 35.372, 19.714], [2.976, 34.54, 19.223], [2.976, 36.207, 22.689], [2.975, 37.876, 23.931], [2.975, 37.875, 25.666], [4.42, 37.041, 26.163], [2.975, 37.875, 21.44], [2.975, 37.874, 19.705], [4.42, 37.039, 19.215], [-0.0, 16.011, 15.697], [-0.002, 12.009, 15.698], [-0.0, 8.01, 15.695], [0.001, 4.01, 15.711], [0.002, -0.004, 15.712], [1.444, 14.011, 15.52], [1.444, 10.009, 15.518], [1.445, 6.011, 15.52], [1.446, 2.002, 15.53], [1.445, 18.011, 15.521], [0.0, 18.016, 13.621], [0.0, 14.012, 13.621], [0.0, 10.009, 13.621], [0.0, 6.005, 13.621], [0.0, 2.002, 13.621], [1.445, 16.014, 13.586], [1.445, 12.01, 13.586], [1.445, 8.007, 13.586], [1.445, 4.004, 13.586], [1.445, 0.0, 13.586], [0.0, 0.0, 11.596], [0.0, 16.014, 11.596], [0.0, 12.01, 11.596], [0.0, 8.007, 11.596], [0.0, 4.004, 11.596], [1.445, 18.016, 11.597], [1.445, 14.012, 11.597], [1.445, 10.009, 11.597], [1.445, 6.005, 11.597], [1.445, 2.002, 11.597], [0.0, 2.002, 9.574], [0.0, 18.016, 9.574], [0.0, 14.012, 9.574], [0.0, 10.009, 9.574], [0.0, 6.005, 9.574], [1.445, 0.0, 9.604], [1.445, 16.014, 9.604], [1.445, 12.01, 9.604], [1.445, 8.007, 9.604], [1.445, 4.004, 9.604], [0.0, 4.004, 7.484], [0.0, 0.0, 7.484], [0.0, 16.014, 7.484], [0.0, 12.01, 7.484], [0.0, 8.007, 7.484], [1.445, 2.002, 7.678], [1.445, 18.016, 7.678], [1.445, 14.012, 7.678], [1.445, 10.009, 7.678], [1.445, 6.005, 7.678]]}}, {"contact_thickness": "6 planes", "contact_strains": [0.0113, -0.0091], "area_A2": 57.84, "weight": 0.5, "values": {"electron_barrier_eV": 1.033, "hole_barrier_eV": 1.344, "work_function_of_slab_underside_eV": 4.915, "vacuum_level_change_on_adding_sheet_eV": -0.388, "rigid_work_of_separation_J_per_m2": 0.328, "spacing_between_outer_planes_A": 3.607}, "largest_force_eV_per_A": 0.005, "structure_from_learned_potential": {"cell_A": [[2.889, 0.0, 0.0], [0.0, 20.018, 0.0], [0.0, 0.0, 35.557]], "symbols": ["Mo", "N", "Si", "N", "N", "Si", "N", "Mo", "N", "Si", "N", "N", "Si", "N", "Mo", "N", "Si", "N", "N", "Si", "N", "Mo", "N", "Si", "N", "N", "Si", "N", "Mo", "N", "Si", "N", "N", "Si", "N", "Mo", "N", "Si", "N", "N", "Si", "N", "Mo", "N", "Si", "N", "N", "Si", "N", "Mo", "N", "Si", "N", "N", "Si", "N", "Al", "Al", "Al", "Al", "Al", "Ni", "Ni", "Ni", "Ni", "Ni", "Al", "Al", "Al", "Al", "Al", "Ni", "Ni", "Ni", "Ni", "Ni", "Al", "Al", "Al", "Al", "Al", "Ni", "Ni", "Ni", "Ni", "Ni", "Al", "Al", "Al", "Al", "Al", "Ni", "Ni", "Ni", "Ni", "Ni", "Al", "Al", "Al", "Al", "Al", "Ni", "Ni", "Ni", "Ni", "Ni", "Al", "Al", "Al", "Al", "Al", "Ni", "Ni", "Ni", "Ni", "Ni"], "positions_A": [[1.566, 18.704, 25.054], [1.566, 20.373, 26.317], [1.567, 20.372, 28.051], [3.012, 19.537, 28.555], [1.566, 20.374, 23.796], [1.568, 20.374, 22.062], [3.013, 19.542, 21.558], [3.011, 21.207, 25.057], [3.011, 22.876, 26.318], [3.011, 22.875, 28.052], [4.456, 22.041, 28.557], [3.011, 22.878, 23.798], [3.013, 22.878, 22.066], [4.458, 22.044, 21.57], [1.567, 23.71, 25.057], [1.566, 25.38, 26.314], [1.566, 25.378, 28.048], [3.011, 24.545, 28.554], [1.566, 25.378, 23.792], [1.567, 25.378, 22.058], [3.012, 24.544, 21.558], [3.011, 26.212, 25.052], [3.009, 27.882, 26.31], [3.01, 27.88, 28.045], [4.455, 27.048, 28.551], [3.01, 27.881, 23.789], [3.01, 27.881, 22.056], [4.455, 27.047, 21.557], [1.565, 28.714, 25.048], [1.564, 30.383, 26.307], [1.565, 30.382, 28.042], [3.01, 29.549, 28.548], [1.564, 30.383, 23.784], [1.565, 30.383, 22.049], [3.01, 29.548, 21.548], [3.009, 31.216, 25.045], [3.008, 32.884, 26.307], [3.009, 32.883, 28.041], [4.454, 32.05, 28.546], [3.008, 32.885, 23.783], [3.008, 32.885, 22.048], [4.453, 32.051, 21.547], [1.564, 33.717, 25.046], [1.564, 35.385, 26.309], [1.565, 35.385, 28.044], [3.01, 34.551, 28.548], [1.564, 35.387, 23.787], [1.566, 35.386, 22.054], [3.01, 34.554, 21.55], [3.009, 36.219, 25.05], [3.01, 37.887, 26.313], [3.011, 37.886, 28.047], [4.456, 37.052, 28.551], [3.01, 37.89, 23.792], [3.012, 37.89, 22.058], [4.456, 37.056, 21.557], [0.0, 16.018, 17.221], [0.003, 12.013, 17.228], [0.002, 8.008, 17.22], [0.0, 4.005, 17.223], [-0.0, 0.003, 17.222], [1.446, 14.016, 17.059], [1.446, 10.011, 17.059], [1.446, 6.006, 17.05], [1.445, 2.004, 17.043], [1.445, 18.021, 17.047], [0.0, 18.016, 15.147], [0.0, 14.012, 15.147], [0.0, 10.009, 15.147], [0.0, 6.005, 15.147], [0.0, 2.002, 15.147], [1.445, 16.014, 15.098], [1.445, 12.01, 15.098], [1.445, 8.007, 15.098], [1.445, 4.004, 15.098], [1.445, 0.0, 15.098], [0.0, 0.0, 13.114], [0.0, 16.014, 13.114], [0.0, 12.01, 13.114], [0.0, 8.007, 13.114], [0.0, 4.004, 13.114], [1.445, 18.016, 13.122], [1.445, 14.012, 13.122], [1.445, 10.009, 13.122], [1.445, 6.005, 13.122], [1.445, 2.002, 13.122], [0.0, 2.002, 11.102], [0.0, 18.016, 11.102], [0.0, 14.012, 11.102], [0.0, 10.009, 11.102], [0.0, 6.005, 11.102], [1.445, 0.0, 11.093], [1.445, 16.014, 11.093], [1.445, 12.01, 11.093], [1.445, 8.007, 11.093], [1.445, 4.004, 11.093], [0.0, 4.004, 9.064], [0.0, 0.0, 9.064], [0.0, 16.014, 9.064], [0.0, 12.01, 9.064], [0.0, 8.007, 9.064], [1.445, 2.002, 9.119], [1.445, 18.016, 9.119], [1.445, 14.012, 9.119], [1.445, 10.009, 9.119], [1.445, 6.005, 9.119], [0.0, 6.005, 7.0], [0.0, 2.002, 7.0], [0.0, 18.016, 7.0], [0.0, 14.012, 7.0], [0.0, 10.009, 7.0], [1.445, 4.004, 7.148], [1.445, 0.0, 7.148], [1.445, 16.014, 7.148], [1.445, 12.01, 7.148], [1.445, 8.007, 7.148]]}, "structure_after_dft": {"cell_A": [[2.889, 0.0, 0.0], [0.0, 20.018, 0.0], [0.0, 0.0, 35.557]], "symbols": ["Mo", "N", "Si", "N", "N", "Si", "N", "Mo", "N", "Si", "N", "N", "Si", "N", "Mo", "N", "Si", "N", "N", "Si", "N", "Mo", "N", "Si", "N", "N", "Si", "N", "Mo", "N", "Si", "N", "N", "Si", "N", "Mo", "N", "Si", "N", "N", "Si", "N", "Mo", "N", "Si", "N", "N", "Si", "N", "Mo", "N", "Si", "N", "N", "Si", "N", "Al", "Al", "Al", "Al", "Al", "Ni", "Ni", "Ni", "Ni", "Ni", "Al", "Al", "Al", "Al", "Al", "Ni", "Ni", "Ni", "Ni", "Ni", "Al", "Al", "Al", "Al", "Al", "Ni", "Ni", "Ni", "Ni", "Ni", "Al", "Al", "Al", "Al", "Al", "Ni", "Ni", "Ni", "Ni", "Ni", "Al", "Al", "Al", "Al", "Al", "Ni", "Ni", "Ni", "Ni", "Ni", "Al", "Al", "Al", "Al", "Al", "Ni", "Ni", "Ni", "Ni", "Ni"], "positions_A": [[1.531, 18.698, 24.654], [1.531, 20.366, 25.898], [1.531, 20.366, 27.633], [2.976, 19.532, 28.13], [1.531, 20.365, 23.409], [1.531, 20.367, 21.676], [2.975, 19.534, 21.177], [2.976, 21.2, 24.654], [2.976, 22.868, 25.898], [2.976, 22.868, 27.633], [4.421, 22.034, 28.129], [2.976, 22.868, 23.41], [2.976, 22.866, 21.675], [4.42, 22.033, 21.184], [1.531, 23.702, 24.654], [1.531, 25.369, 25.899], [1.532, 25.37, 27.634], [2.976, 24.535, 28.13], [1.531, 25.369, 23.407], [1.531, 25.37, 21.671], [2.976, 24.533, 21.176], [2.976, 26.203, 24.655], [2.976, 27.871, 25.902], [2.976, 27.871, 27.637], [4.421, 27.037, 28.132], [2.976, 27.872, 23.416], [2.977, 27.872, 21.684], [4.421, 27.04, 21.187], [1.532, 28.706, 24.659], [1.532, 30.374, 25.903], [1.532, 30.374, 27.638], [2.976, 29.54, 28.134], [1.532, 30.375, 23.414], [1.532, 30.373, 21.678], [2.977, 29.538, 21.19], [2.976, 31.208, 24.659], [2.976, 32.877, 25.903], [2.976, 32.877, 27.638], [4.421, 32.042, 28.134], [2.977, 32.876, 23.414], [2.977, 32.879, 21.68], [4.422, 32.043, 21.185], [1.532, 33.711, 24.659], [1.532, 35.38, 25.902], [1.532, 35.379, 27.637], [2.976, 34.545, 28.133], [1.532, 35.379, 23.415], [1.532, 35.379, 21.682], [2.976, 34.547, 21.191], [2.976, 36.214, 24.657], [2.976, 37.882, 25.899], [2.976, 37.882, 27.634], [4.421, 37.048, 28.131], [2.976, 37.881, 23.408], [2.976, 37.881, 21.672], [4.421, 37.045, 21.183], [-0.0, 16.01, 17.667], [-0.002, 12.009, 17.667], [-0.001, 8.011, 17.662], [0.001, 4.01, 17.682], [0.001, -0.004, 17.682], [1.444, 14.011, 17.482], [1.444, 10.009, 17.48], [1.445, 6.01, 17.481], [1.446, 2.002, 17.491], [1.445, 18.012, 17.482], [0.0, 18.016, 15.584], [0.0, 14.012, 15.584], [0.0, 10.009, 15.584], [0.0, 6.005, 15.584], [0.0, 2.002, 15.584], [1.445, 16.014, 15.558], [1.445, 12.01, 15.558], [1.445, 8.007, 15.558], [1.445, 4.004, 15.558], [1.445, 0.0, 15.558], [0.0, 0.0, 13.555], [0.0, 16.014, 13.555], [0.0, 12.01, 13.555], [0.0, 8.007, 13.555], [0.0, 4.004, 13.555], [1.445, 18.016, 13.578], [1.445, 14.012, 13.578], [1.445, 10.009, 13.578], [1.445, 6.005, 13.578], [1.445, 2.002, 13.578], [0.0, 2.002, 11.553], [0.0, 18.016, 11.553], [0.0, 14.012, 11.553], [0.0, 10.009, 11.553], [0.0, 6.005, 11.553], [1.445, 0.0, 11.53], [1.445, 16.014, 11.53], [1.445, 12.01, 11.53], [1.445, 8.007, 11.53], [1.445, 4.004, 11.53], [0.0, 4.004, 9.526], [0.0, 0.0, 9.526], [0.0, 16.014, 9.526], [0.0, 12.01, 9.526], [0.0, 8.007, 9.526], [1.445, 2.002, 9.548], [1.445, 18.016, 9.548], [1.445, 14.012, 9.548], [1.445, 10.009, 9.548], [1.445, 6.005, 9.548], [0.0, 6.005, 7.429], [0.0, 2.002, 7.429], [0.0, 18.016, 7.429], [0.0, 14.012, 7.429], [0.0, 10.009, 7.429], [1.445, 4.004, 7.63], [1.445, 0.0, 7.63], [1.445, 16.014, 7.63], [1.445, 12.01, 7.63], [1.445, 8.007, 7.63]]}}], "run_times": ["starting structure from the learned potential PET-MAD, 2 runs (106 to 116 atoms): 145 to 160 s each on 16 vCPUs (AMD EPYC).", "r²SCAN+rVV10 relaxation in our DFT code, 2 runs (106 to 116 atoms): 922 to 1,334 s each on 60 vCPUs (AMD EPYC).", "r²SCAN+rVV10 single point in our DFT code, 2 runs (106 to 116 atoms): 241 to 242 s each on 60 vCPUs (AMD EPYC).", "r²SCAN+rVV10 single points on the whole and its two parts in our DFT code, 2 runs (106 to 116 atoms): 155 to 298 s each on 60 vCPUs (AMD EPYC)."]}